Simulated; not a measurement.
{"formula": "Pr4O4S3", "space_group": "Amm2", "property": "refractive index and optical absorption", "method": {"name": "r²SCAN by independent particles, moved to HSE06's gap, without excitons, local fields, phonons or spin–orbit coupling", "program": "our DFT code", "known_error": "We have no test with 4f electrons held in the core, and in our tests on 54 other crystals with direct gaps over 1.2 eV, it missed the refractive index measured below the gap by 3% on average."}, "notes": ["Local fields, which are strong in a molecule or a molecular ion, would lower the index most along its bonds, and can halve the birefringence. The 4f electrons of Pr are held in the core, so every transition from or to them is missing, and the real crystal can absorb light below these onsets.", "The onsets share the error of HSE06's gap. In our tests on six semiconductors with 4f electrons in the core, HSE06's gap was narrower than the measured one, mostly an edge of absorption, by 0.35 eV on average and by up to 0.6.", "Coordinates of k are in the reciprocal axes of the conventional cell.", "The remaining notes are on the crystal's structure and ground state.", "Pr is calculated as trivalent, with its 4f electrons held in the core, so their moment and levels are left out. Its PAW file is pslibrary's, regenerated with an added f projector that was set by agreement with VASP.", "Pr's filled 4f level can really lie above the anions' bands, and narrow the gap greatly.", "The gap in r²SCAN is usually too narrow, unless a real 4f level lies inside it."], "structure": {"cell": {"a": 8.451, "b": 3.989, "c": 12.756}, "sites": [["Pr", "2a", 0, 0, 0], ["Pr", "2b", 0.5, 0, 0.0185], ["Pr", "4c", 0.2348, 0, 0.6933], ["O", "2a", 0, 0, 0.5934], ["O", "2b", 0.5, 0, 0.6217], ["O", "4c", 0.2436, 0, 0.0909], ["S", "2a", 0, 0, 0.3169], ["S", "4c", 0.3727, 0, 0.3562]], "relaxed_in": "r²SCAN", "starting_structure": "a calculated one from the Alexandria database"}, "values": {"refractive_index_at_long_wavelengths": 2.28, "electronic_permittivity": 5.19, "refractive_index_at_589_nm": 2.38, "refractive_index_at_589_nm_by_polarisation": {"along a": 2.66, "along b": 2.28, "along c": 2.18}, "birefringence_at_long_wavelengths": 0.368, "birefringence_at_589_nm": 0.478, "abbe_number": 16, "onset_of_direct_absorption_at_1_per_μm_eV": 3.69, "onset_above_band_gap_eV": 0.41, "onset_of_direct_absorption_at_10_per_μm_eV": 3.81, "direct_absorption_at_589_nm_per_μm": 0, "efficiency_of_an_ideal_solar_cell_0.5_μm_thick_by_direct_absorption_percent": 0.6}, "ground_state": {"method": "r²SCAN", "program": "our DFT code", "energy_above_hull_meV_per_atom": 15, "magnetic_order_without_4f_moments": "none"}, "notes_on_the_results": {"notes": ["Every transition is moved up by 0.68 eV, which makes the least direct gap 3.27 eV, as in HSE06. That is also its band gap.", "The transition across r²SCAN's least direct gap, at the zone-boundary point k = (0.5, 0, 0), is weak: its Kane energy 2|p|²/m is 0.03 eV, as a mean over polarisations (0.00 along a, 0.08 along b and 0.00 along c). The first transition at that point whose mean Kane energy is 1 eV or more lies 0.45 eV higher.", "Direct absorption that is under 1 per μm, but can still matter in a thick piece, begins at the least direct gap of 3.27 eV.", "Some polarisation reaches 1 per μm at 3.67 eV, and at 4.13 eV all of them do, a spread of 0.46 eV. By axis, it is first reached at 3.67 eV along a, 4.05 eV along b and 4.13 eV along c.", "Up to 10 eV, the mean ε₂, smoothed by 0.1 eV, has peaks of 6.2 at 4.1 eV and 8.2 at 7.5 eV."]}, "run_times": {"this_property": ["Our DFT code, HSE06 single point with band energies (11 atoms, 48 k-points, bands at 1 k-point): 60 s on 16 vCPUs (Intel Xeon).", "Our DFT code, r²SCAN single point with independent-particle optics, 2 runs (11 atoms, 96 k-points): 29 s (1 k-point for the optics, 41 empty bands) and 2.2 min (63 empty bands, k·p interpolation between the k-points) on 4 vCPUs (Intel Xeon).", "Together these used 27 vCPU-minutes."]}}